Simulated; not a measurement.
{"formula": "CrAu4Zn3", "space_group": "R-3m", "property": "plasma frequency and Fermi velocity", "method": {"name": "r²SCAN", "program": "The DFT code and BoltzTraP2 26.3.1", "known_error": "In our tests on 28 metals, its plasma frequencies missed the measured ones by 13% in the median and were mostly too high, most of all in the magnets Fe and FeSn, at 1.7 and 2.6 times the measured."}, "notes": ["BoltzTraP2 interpolated the bands from 4531 irreducible k-points. The sums over the Fermi surface are at 300 K, without spin–orbit coupling, averaged over magnetic domains. The plasma frequency is Drude's, unscreened. All electrons are taken to have one mean free path λ, which isn't calculated. Correlations that make electrons heavier are left out.", "These are the figures of the magnetic order that is given, and can change much with that order.", "The remaining notes are on the crystal's structure and ground state.", "r²SCAN puts the magnetic metals Cr, Fe and Co too low in energy beside many of their compounds, so one that has been made can seem unstable, most of all where that element is among its competing phases.", "r²SCAN can give a metal moments that are too large, or that the real one lacks, and can choose the wrong order."], "caution": "The crystal's structure or ground state is in some doubt; see the notes after the results.", "values": {"plasma_frequency_eV": 5.17, "rms_fermi_velocity_1e5_m_per_s": 7.63, "resistivity_times_mean_free_path_1e-16_ohm_m2": 15.1, "lowest_plasma_frequency_eV": 4.37, "highest_plasma_frequency_eV": 5.53, "resistivity_times_mean_free_path_along_best_axis_1e-16_ohm_m2": 13.4, "resistivity_times_mean_free_path_along_worst_axis_1e-16_ohm_m2": 20.4}, "structure": {"cell": {"a": 4.47, "c": 22.045}, "sites": [["Cr", "3a", 0, 0, 0], ["Au", "6c", 0, 0, 0.1278], ["Au", "6c", 0, 0, 0.3792], ["Zn", "3b", 0, 0, 0.5], ["Zn", "6c", 0, 0, 0.2541]], "relaxed_in": "r²SCAN", "starting_structure": "a calculated one from the Alexandria database"}, "ground_state": {"method": "r²SCAN", "program": "dft", "energy_above_hull_meV_per_atom": 27, "magnetic_order": "antiferromagnetic"}, "notes_on_the_results": {"notes": ["The plasma frequency is 5.53 eV in the ab plane and 4.37 along c, with a root mean square of 5.17. On their own k-mesh, these sums have 0.28 states per eV and atom at the Fermi level.", "The resistivity times λ is 13.4 × 10⁻¹⁶ Ω m² in the ab plane and 20.4 along c, with a harmonic mean of 15.1.", "The remaining notes are on the crystal's structure and ground state.", "In its magnetic order, a distortion strains the crystal by up to 2.4%, which is averaged out in the structure that is given."]}, "run_times": {"this_property": ["r²SCAN single point with band energies, 25 runs (16 atoms, 432 k-points, spin-polarised): from 44 s (bands at 91 k-points) to 95 s (bands at 320 k-points) on 16 vCPUs (AMD EPYC), summing to 29 min.", "BoltzTraP2, band interpolation and Boltzmann transport, 4 runs (16 atoms): from 15 s (16 bands, 91 irreducible k-points) to 41 s (18 bands, 1,688 irreducible k-points) on 4 vCPUs (AMD EPYC), summing to 1.7 min.", "BoltzTraP2, band interpolation and Boltzmann transport (16 atoms, 18 bands, 4,531 irreducible k-points): 74 s on 32 vCPUs (AMD EPYC).", "Together these used 8.4 vCPU-hours."]}}